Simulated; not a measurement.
{"formula": "TiIrSi", "space_group": "P-62m", "property": "optical response and colour of a metal", "method": {"name": "r²SCAN", "program": "dft", "known_error": "In our tests on 21 metals, its reflectance near 633 nm missed the measured one by 4 percentage points in the median, but by 19 to 28 in copper, TiN and AuAl₂, and in an earlier test by 38 in VN."}, "notes": ["The spectrum is that of independent particles, without local fields or spin–orbit coupling. The free electrons' damping isn't calculated, but taken as 0.1 eV. The transitions between bands are smeared by 0.1 eV, and their lifetimes, which would smooth peaks and dips, are left out.", "A reflectance is a flat surface's at normal incidence, and the colour is that of its mirror reflection in daylight. They and ε are means over polarisations. The film is free-standing and has that mean ε, and the sunlight is AM1.5G. The sphere is far smaller than the wavelength, and a value for a range is a mean over photon energy. The dip is the lowest clear local minimum from 390 to 750 nm, and its place is only rough.", "The lowest plasmon is taken as the first energy at which ε₁ rises through zero with an ε₂ under 2, or under 5 if that zero is sharp. The strongest peak of energy loss can lie far higher. Over 8 eV ε₁ often grazes zero, so the plasmon can be many eV wide, and another zero could have counted. Its energy hasn't been tested against measurement."], "caution": "The crystal's structure or ground state is in some doubt; see the notes after the results.", "values": {"unscreened_plasma_energy_of_free_electrons_eV": 2.34, "least_unscreened_plasma_energy_over_polarisations_eV": 1.88, "polarisation_of_plasmon_and_onset": "along c", "lowest_plasmon_eV": 9.02, "interband_onset_eV": null, "reflectance_percent": {"450 nm": 45, "550 nm": 50, "633 nm": 54, "650 nm": 54}, "permittivity_at_633_nm": {"ε1": 7.1, "ε2": 24}, "dip_in_reflectance": {"wavelength_nm": 450, "reflectance_percent": 45}, "interband_ε2": {"0.5 eV": 46, "0.75 eV": 31, "1 eV": 26, "1.25 eV": 26, "1.5 eV": 26, "2 eV": 24, "3 eV": 18, "5 eV": 9.6}, "colour_CIELAB": {"L*": 76, "a*": 2, "b*": 4, "C*": 4}, "sunlight_absorbed_by_an_opaque_piece_percent": 47, "daylight_through_a_10_nm_film_percent": 22, "width_of_hyperbolic_range_eV": 0.0, "absorption_of_a_small_sphere_in_water_um2_per_um3": {"400 to 700 nm": 11, "700 to 1350 nm": 3.8}, "mean_interband_ε2_from_800_to_2500_nm": 30}, "structure": {"cell": {"a": 6.275, "c": 3.808}, "sites": [["Ti", "3f", 0.4262, 0, 0], ["Ir", "3g", 0.7474, 0, 0.5], ["Si", "1a", 0, 0, 0], ["Si", "2d", "1/3", "2/3", 0.5]], "relaxed_in": "r²SCAN", "starting_structure": "a calculated one from the Alexandria database"}, "ground_state": {"method": "r²SCAN", "program": "dft", "energy_above_hull_meV_per_atom": 28, "magnetic_order": "none"}, "notes_on_the_results": {"notes": ["The free electrons' plasma energy is 2.34 eV (1.9 across c and 3.1 along c). The plasmon is given for light polarised along c, where the crystal conducts best. That polarisation's ε₁ first rises through zero at 0.41 eV, but with an ε₂ of 41 that is too damped to count as a plasmon. The lowest zero that is sharp, or has little loss, is the plasmon at 9.02 eV.", "Up to 8 eV, the mean ε₂ of the transitions between bands has a local peak of 47 at 0.5 eV. For light polarised along c, the ε₂ of the transitions between bands is already over 1 at 0.3 eV, the lowest energy that is looked at, so no onset is given. A clear window, in which it stays under 1 just above the plasmon, is looked for only where the plasmon lies under 5 eV.", "Between 0.5 and 5 eV, a small sphere of it in water absorbs with its most prominent peak at 4.40 eV, where its cross-section for each volume is 48 μm² per μm³ and ε is −2.0 + 7.7i for the polarisation that absorbs most. The sphere's plasmon needs ε₁ near −3.5 and a small ε₂.", "From 4.72 eV to 7.61 eV, ε₁ is negative for one polarisation and positive for another, and that is the widest of several such stretches. But to count as hyperbolic it has to be larger in size than ε₂ in both, and no such range is 0.05 eV wide. Within that stretch it comes nearest at 5.95 eV, where ε is 2.3 + 9.0i across c and −2.4 + 9.6i along c.", "The remaining notes are on the crystal's structure and ground state.", "The crystal lies 28 meV per atom above another structure of this formula, one from the Materials Project in space group Pnma."]}, "run_times": {"this_property": ["r²SCAN single point with independent-particle optics (9 atoms, 588 k-points, 121 bands, k·p interpolation between the k-points): 77 s on 4 vCPUs (AMD EPYC)."]}}